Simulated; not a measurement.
{"subject": "Diffusion of one Pb adatom on W(110)", "series": ["Adatoms on W(110), in which the adatom changes", "Pb adatoms on metals' bcc (110) faces, in which the substrate's metal changes"], "substrate": "The cell has W₆₄ and one adatom, in 10.95 × 10.95 Å at 109°, and is 22.2 Å high. It was cut from the bcc crystal (a = 3.162 Å in r²SCAN+rVV10), with close-packed rows along x, and its lowest 32 atoms are held. The clean slab was relaxed in each semilocal method, also from one random shake, which found nothing lower by over 0.02 eV. No other reconstruction was tried, whatever the real face does.", "method": {"r²SCAN+rVV10": "Plane-wave PAW in the DFT code, with a cutoff of 450 eV (the middle of a smooth one), 3 × 3 k-points centred on Γ, Gaussian smearing of 0.15 eV extrapolated to zero, and a dipole correction. Sites and saddles were run without spin, unless a test of each found a lower magnetic state. Each site and saddle is converged to 0.03 eV/Å on DFT's own forces, and each saddle's DFT curvature along its path is negative or nearly zero, unless a doubt says otherwise. Forces had an SCF tolerance of 1e-6 eV an atom, which is looser than the default. Each energy had the default, and the program's search for lower electronic states.", "PBEsol": "Converged in the same way at its own lattice constant (-0.2%), with a cutoff of 420 eV. Its points began at r²SCAN+rVV10's, and it had no search of its own for other sites or paths.", "RPBE": "Converged in the same way at its own lattice constant (+1.1%), with a cutoff of 420 eV. Its points began at r²SCAN+rVV10's, and it had no search of its own for other sites or paths.", "search": "The learned potential PET-MAD-S v1.6.0, corrected to this case's 13 r²SCAN+rVV10 points, proposed the structures. From 6 unlike places it found 1 site and traced 2 paths between sites, and 4 exchanges with one surface atom, of which DFT followed the lowest if it came within about 0.6 eV of the hops. Every energy here is DFT's, but which sites a saddle joins, and the stability of each point in other directions, rest on that corrected potential. An exchange that DFT didn't follow can still end far below the adatom's lowest site.", "left_out": "The energies have no zero-point or thermal part, and no spin–orbit coupling. The cell is neutral, and the surface has no defects but those named."}, "known_errors": ["Against 87 measured barriers on flat faces, mostly of metals, r²SCAN+rVV10's median error is 26% (0.08 eV), more often too high than too low, which misses our mark of 20%. Between cases that share an adatom or a substrate and differ by over 0.1 eV, it has the right order in 169 of 186 pairs, with a mean error of 47% of the mean difference. The measurements have errors too, and those of different laboratories sometimes differ severalfold. On the 67 that all three have, the median errors are 25% in r²SCAN+rVV10, 26% in PBEsol and 19% in RPBE.", "Against 26 measured adsorption energies of metal atoms, nearly all on metals, r²SCAN+rVV10's median error is 26% (0.53 eV; always guessing the measured median gives 15%), and it binds too strongly in 21. That misses our mark of 10%.", "A harder search from other starts, begun on another potential, was made for 24 random cases of this sort. It changed none of 31 barriers by over 0.03 eV, and 2 more had a value in only one of the searches. Rearranged structures are only met by chance, and it met one over 0.1 eV below the usual search's lowest in 1 of those cases. In one its lowest site was 1.6 eV (20%) higher.", "In 15 random cases on flat metals, two more layers with a finer k-mesh and more vacuum changed barriers by a mean of 0.01 eV (2% of their mean size) and at most 0.03 eV, and adsorption energies by a mean of 0.04 eV (1% or less of their mean size) and at most 0.14 eV. In 1 case the larger cell gave no barrier. In one more the two cells' lowest sites were unlike structures, 2.8 eV apart.", "In 11 random cases on flat metals, a wider cell changed barriers by a mean of 0.01 eV (3% of their mean size) and at most 0.07 eV, and adsorption energies by a mean of 0.04 eV (1% of their mean size) and at most 0.11 eV. In one more the two cells' lowest sites were unlike structures, 1.1 eV apart."], "meanings": "An adsorption energy is from the clean slab and the free atom, and is negative where the atom binds. A barrier for hopping is the highest saddle on the lowest route that was found from the adatom's lowest site to a copy of it, less that site's energy. A structure counts as rearranged, and not as a site, if an atom of the slab has left its place, or if the adatom lies over 2 Å below where it would touch the slab from above (by covalent radii).", "energies_eV": {"barrier for hopping, in the easiest direction": {"r²SCAN+rVV10": 0.329, "PBEsol": 0.327, "RPBE": 0.268}, "adsorption energy": {"r²SCAN+rVV10": -4.303, "PBEsol": -4.403, "RPBE": -3.591}}, "agreement_between_methods": ["The barrier for hopping spans 0.061 eV among these 3 methods, or 20% of their mean size.", "The adsorption energy spans 0.812 eV among these 3 methods, or 20% of their mean size.", "They agree on the sign of each energy that more than one of them gives."], "rates_per_second": {"about": "At 25, 100, 250 and 400 °C, for crossing one copy of that saddle from the site that its barrier counts from, by transition-state theory with no tunnelling or recrossing. Every method takes r²SCAN+rVV10's prefactors, which treat the adatom alone, on a held slab, as a quantum harmonic oscillator. The prefactors haven't been checked against measurements, and an error of 0.1 eV in a barrier changes a rate 49-fold at 25 °C and 5.6-fold at 400 °C.", "hopping, in the easiest direction": {"prefactor": "1.3e12, 1.3e12, 1.3e12, 1.3e12 (from vibrations of 1.1, 1.7 and 3.0 THz at the site, and 1.4 and 3.1 THz across the saddle)", "r²SCAN+rVV10": "3.5e6, 4.7e7, 8.7e8, 4.4e9", "PBEsol": "3.8e6, 5.0e7, 9.1e8, 4.6e9", "RPBE": "3.8e7, 3.1e8, 3.4e9, 1.3e10", "fastest_over_slowest": "11, 6.7, 3.9, 2.9"}}, "routes_in_r²SCAN+rVV10": {"barrier for hopping, in the easiest direction": "Routes of this height span the whole plane. On the corrected potential one of them has 1 move, of 2.7 Å, and advances by (-2.7, 0.0) Å."}, "sites_and_saddles_in_r²SCAN+rVV10": {"lowest site": {"place": "a long bridge (the lattice's own site)", "nearest_neighbours_A": "2 W at 2.87, 2 W at 3.21", "height_over_the_clean_slab's_outermost_atom_A": 2.35, "most_displaced_atom_of_the_slab": "W, by 0.07 Å", "adatom's_Bader_charge_e": 0.05, "adatom's_Hirshfeld_moment_muB": 0.0, "change_in_the_work_function_eV": -0.17, "atoms_around_the_adatom_A": "Pb 0.00 0.00 0.00; W -0.95 -1.34 -2.35; W 0.95 1.34 -2.35; W -1.81 1.28 -2.32; W 1.82 -1.28 -2.32; W 0.00 0.00 -4.51; W -3.66 -1.29 -2.35; W -0.01 3.88 -2.35; W 0.01 -3.88 -2.35; W 3.66 1.29 -2.35"}, "saddle of the hop": {"energy_over_the_lowest_site_eV": 0.329, "place": "a short bridge", "nearest_neighbours_A": "2 W at 2.86", "height_over_the_clean_slab's_outermost_atom_A": 2.48, "most_displaced_atom_of_the_slab": "W, by 0.06 Å", "adatom's_Bader_charge_e": 0.14, "adatom's_Hirshfeld_moment_muB": 0.0, "change_in_the_work_function_eV": -0.24, "adatom's_rough_share_of_the_motion_along_the_path": 0.98, "atoms_around_the_adatom_A": "Pb 0.00 0.00 0.00; W -0.46 1.35 -2.48; W 0.45 -1.35 -2.48; W 2.27 1.28 -2.45; W -2.27 -1.28 -2.45; W 3.18 -1.30 -2.46; W -3.19 1.30 -2.46"}}, "clean_surface": {"work_function_eV": {"r²SCAN+rVV10": 4.98, "PBEsol": 4.91, "RPBE": 4.67}, "top_layer's_d_band_centre_from_the_Fermi_level_eV": {"r²SCAN+rVV10": {"W": 0.0}}}, "free_atom": {"moment_muB": {"r²SCAN+rVV10": 2.0, "PBEsol": 2.0, "RPBE": 2.0}, "has_fractional_occupations_in": ["PBEsol"]}, "run_times": ["r²SCAN+rVV10 relaxation of a bulk metal in the DFT code (1 atoms): 9 s on 8 vCPUs (AMD EPYC).", "r²SCAN+rVV10 relaxation of a clean slab (64 atoms): 432 s on 16 vCPUs (AMD EPYC).", "search for sites and paths on the learned potential PET-MAD-S v1.6.0 (65 atoms): 323 s on 8 vCPUs (AMD EPYC).", "r²SCAN+rVV10 single points that steer the search in the DFT code, 2 runs (65 atoms): 13 to 16 s each on one H100.", "search for sites and paths on the learned potential PET-MAD-S v1.6.0, corrected to the DFT points so far, 2 runs (65 atoms): 153 to 392 s each on 8 vCPUs (AMD EPYC, Intel Xeon).", "r²SCAN+rVV10 points that settle a minimum, and its search for lower states, in the DFT code (65 atoms): 41 s on one H100.", "r²SCAN+rVV10 points that settle a saddle, and its search for lower states, in the DFT code (65 atoms): 43 s on one H100.", "r²SCAN+rVV10 single point of a clean slab, with the search for lower states, in the DFT code (64 atoms): 322 s on 16 vCPUs (AMD EPYC).", "r²SCAN+rVV10 states of a free atom in the DFT code (1 atoms): 122 s on 8 vCPUs (AMD EPYC).", "r²SCAN+rVV10 single points for the adatom's vibrations in the DFT code, 2 runs (65 atoms): 20 to 22 s each on one H100.", "PBEsol relaxation of a bulk metal in the DFT code (1 atoms): 8 s on 8 vCPUs (AMD EPYC).", "PBEsol relaxation of a clean slab, 2 runs (64 atoms): 22 to 196 s each on 16 vCPUs (AMD EPYC).", "PBEsol single point of a clean slab, with the search for lower states, in the DFT code (64 atoms): 198 s on 16 vCPUs (AMD EPYC).", "PBEsol states of a free atom in the DFT code (1 atoms): 67 s on 8 vCPUs (AMD EPYC).", "PBEsol points that settle a minimum, and its search for lower states, in the DFT code (65 atoms): 28 s on one H100.", "PBEsol points that settle a saddle, and its search for lower states, in the DFT code (65 atoms): 29 s on one H100.", "RPBE relaxation of a bulk metal in the DFT code (1 atoms): 7 s on 8 vCPUs (AMD EPYC).", "RPBE relaxation of a clean slab, 2 runs (64 atoms): 18 to 209 s each on 16 vCPUs (AMD EPYC).", "RPBE single point of a clean slab, with the search for lower states, in the DFT code (64 atoms): 231 s on 16 vCPUs (AMD EPYC).", "RPBE states of a free atom in the DFT code (1 atoms): 34 s on 8 vCPUs (AMD EPYC).", "RPBE points that settle a minimum, and its search for lower states, in the DFT code (65 atoms): 33 s on one H100.", "RPBE points that settle a saddle, and its search for lower states, in the DFT code (65 atoms): 28 s on one H100."]}